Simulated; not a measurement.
{"formula": "Ba2Au7Ga", "space_group": "P-4m2", "property": "optical response and colour of a metal", "method": {"name": "r²SCAN", "program": "dft", "known_error": "In our tests on 21 metals, its reflectance near 633 nm missed the measured one by 4 percentage points in the median, but by 19 to 28 in copper, TiN and AuAl₂, and in an earlier test by 38 in VN."}, "notes": ["The spectrum is that of independent particles, without local fields or spin–orbit coupling. The free electrons' damping isn't calculated, but taken as 0.1 eV. The transitions between bands are smeared by 0.1 eV, and their lifetimes, which would smooth peaks and dips, are left out.", "A reflectance is a flat surface's at normal incidence, and the colour is that of its mirror reflection in daylight. They and ε are means over polarisations. The film is free-standing and has that mean ε, and the sunlight is AM1.5G. The sphere is far smaller than the wavelength, and a value for a range is a mean over photon energy.", "r²SCAN puts the filled d bands of Au too high, so any transitions from them begin too low, in a true metal by some tenths of an eV.", "The lowest plasmon is taken as the first energy at which ε₁ rises through zero with an ε₂ under 2, or under 5 if that zero is sharp. The strongest peak of energy loss can lie far higher. Over 8 eV ε₁ often grazes zero, so the plasmon can be many eV wide, and another zero could have counted. Its energy hasn't been tested against measurement."], "structure": {"cell": {"a": 4.687, "c": 11.063}, "sites": [["Ba", "2g", 0, 0.5, 0.2428], ["Au", "1a", 0, 0, 0], ["Au", "1b", 0.5, 0.5, 0], ["Au", "1c", 0.5, 0.5, 0.5], ["Au", "2g", 0, 0.5, 0.6195], ["Au", "2g", 0, 0.5, 0.8622], ["Ga", "1d", 0, 0, 0.5]], "relaxed_in": "r²SCAN", "starting_structure": "a calculated one from the Alexandria database"}, "values": {"unscreened_plasma_energy_of_free_electrons_eV": 4.13, "least_unscreened_plasma_energy_over_polarisations_eV": 2.7, "polarisation_of_plasmon_and_onset": "across c", "lowest_plasmon_eV": 19.4, "interband_onset_eV": null, "reflectance_percent": {"450 nm": 49, "550 nm": 58, "633 nm": 58, "650 nm": 57}, "permittivity_at_633_nm": {"ε1": -5.6, "ε2": 17}, "interband_ε2": {"0.5 eV": 56, "0.75 eV": 24, "1 eV": 34, "1.25 eV": 27, "1.5 eV": 23, "2 eV": 17, "3 eV": 7.5, "5 eV": 5.4}, "plasmonic_quality_−ε1/ε2_at_633_nm": 0.32, "colour_CIELAB": {"L*": 80, "a*": 0, "b*": 8, "C*": 8}, "sunlight_absorbed_by_an_opaque_piece_percent": 40, "daylight_through_a_10_nm_film_percent": 33, "width_of_hyperbolic_range_eV": 0.0, "absorption_of_a_small_sphere_in_water_um2_per_um3": {"400 to 700 nm": 26, "700 to 1350 nm": 5.9}, "mean_interband_ε2_from_800_to_2500_nm": 30}, "ground_state": {"method": "r²SCAN", "program": "dft", "energy_above_hull_meV_per_atom": 68, "magnetic_order": "none"}, "notes_on_the_results": {"notes": ["The free electrons' plasma energy is 4.13 eV (4.7 across c and 2.7 along c). The plasmon is given for light polarised across c, where the crystal conducts best. That polarisation's ε₁ first rises through zero at 7.94 eV, but with an ε₂ of 2.2 that is too damped to count as a plasmon. With such a loss a zero counts only if its width is under a fifth of its energy, and this one's width is 4.50 eV. The lowest zero that is sharp, or has little loss, is the plasmon at 19.40 eV.", "For light polarised across c, the ε₂ of the transitions between bands is already over 1 at 0.3 eV, the lowest energy that is looked at, so no onset is given. A clear window, in which it stays under 1 just above the plasmon, is looked for only where the plasmon lies under 5 eV.", "At 633 nm, depending on the polarisation, it reflects 58% across c and 60% along c, a contrast of 2 points.", "The absorption of a small sphere of it in water has no strong, clear peak between 0.5 and 5 eV, but rises to 72 μm² per μm³ by 5 eV. The sphere's plasmon needs ε₁ near −3.5 and a small ε₂.", "From 3.39 eV to 5.21 eV, ε₁ is negative for one polarisation and positive for another, and that is the widest of several such stretches. But to count as hyperbolic it has to be larger in size than ε₂ in both, and no such range is 0.05 eV wide. Within that stretch it comes nearest at 4.20 eV, where ε is −1.2 + 5.3i across c and 1.3 + 5.5i along c."]}, "run_times": {"this_property": ["r²SCAN single point with independent-particle optics (10 atoms, 256 k-points, 128-point k-mesh for the optics, 163 bands, k·p interpolation between the k-points): 2.4 min on 4 vCPUs (Intel Xeon)."]}}